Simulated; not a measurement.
{"formula": "CaPd4Sb2", "space_group": "P4_2/mnm", "property": "optical response and colour of a metal", "method": {"name": "r²SCAN", "program": "dft", "known_error": "In our tests on 21 metals, its reflectance near 633 nm missed the measured one by 4 percentage points in the median, but by 19 to 28 in copper, TiN and AuAl₂, and in an earlier test by 38 in VN."}, "notes": ["The spectrum is that of independent particles, without local fields or spin–orbit coupling. The free electrons' damping isn't calculated, but taken as 0.1 eV. The transitions between bands are smeared by 0.1 eV, and their lifetimes, which would smooth peaks and dips, are left out.", "A reflectance is a flat surface's at normal incidence, and the colour is that of its mirror reflection in daylight. They and ε are means over polarisations. The film is free-standing and has that mean ε, and the sunlight is AM1.5G. The sphere is far smaller than the wavelength, and a value for a range is a mean over photon energy.", "The lowest plasmon is taken as the first energy at which ε₁ rises through zero with an ε₂ under 2, or under 5 if that zero is sharp. The strongest peak of energy loss can lie far higher. Over 8 eV ε₁ often grazes zero, so the plasmon can be many eV wide, and another zero could have counted. Its energy hasn't been tested against measurement."], "structure": {"cell": {"a": 8.085, "c": 4.183}, "sites": [["Ca", "2a", 0, 0, 0], ["Pd", "8i", 0.1556, 0.5871, 0], ["Sb", "4f", 0.2795, 0.2795, 0]], "relaxed_in": "r²SCAN", "starting_structure": "a calculated one from the Alexandria database"}, "values": {"unscreened_plasma_energy_of_free_electrons_eV": 3.5, "least_unscreened_plasma_energy_over_polarisations_eV": 3.02, "polarisation_of_plasmon_and_onset": "along c", "lowest_plasmon_eV": 13.11, "interband_onset_eV": null, "reflectance_percent": {"450 nm": 49, "550 nm": 55, "633 nm": 59, "650 nm": 61}, "permittivity_at_633_nm": {"ε1": -6.5, "ε2": 13}, "interband_ε2": {"0.5 eV": 79, "0.75 eV": 75, "1 eV": 47, "1.25 eV": 26, "1.5 eV": 18, "2 eV": 13, "3 eV": 7.4, "5 eV": 5.2}, "plasmonic_quality_−ε1/ε2_at_633_nm": 0.51, "colour_CIELAB": {"L*": 79, "a*": 2, "b*": 7, "C*": 7}, "sunlight_absorbed_by_an_opaque_piece_percent": 38, "daylight_through_a_10_nm_film_percent": 36, "width_of_hyperbolic_range_eV": 0.0, "absorption_of_a_small_sphere_in_water_um2_per_um3": {"400 to 700 nm": 26, "700 to 1350 nm": 5.3}, "mean_interband_ε2_from_800_to_2500_nm": 47}, "ground_state": {"method": "r²SCAN", "program": "dft", "energy_above_hull_meV_per_atom": 27, "magnetic_order": "none"}, "notes_on_the_results": {"notes": ["The free electrons' plasma energy is 3.50 eV (3.0 across c and 4.3 along c). The plasmon is given for light polarised along c, where the crystal conducts best. That polarisation's ε₁ first rises through zero at 4.00 eV, but with an ε₂ of 5.9 that is too damped to count as a plasmon. The lowest zero that is sharp, or has little loss, is the plasmon at 13.11 eV.", "For light polarised along c, the ε₂ of the transitions between bands is already over 1 at 0.3 eV, the lowest energy that is looked at, so no onset is given. A clear window, in which it stays under 1 just above the plasmon, is looked for only where the plasmon lies under 5 eV.", "At 633 nm, depending on the polarisation, it reflects 57% across c and 64% along c, a contrast of 6 points by the unrounded values.", "The absorption of a small sphere of it in water has no strong, clear peak between 0.5 and 5 eV, but rises to 71 μm² per μm³ by 5 eV. The sphere's plasmon needs ε₁ near −3.5 and a small ε₂.", "From 3.43 eV to 3.99 eV, ε₁ is negative for one polarisation and positive for another, and that is the widest of several such stretches. But to count as hyperbolic it has to be larger in size than ε₂ in both, and no such range is 0.05 eV wide. Within that stretch it comes nearest at 3.84 eV, where ε is 0.54 + 6.6i across c and −0.64 + 6.2i along c."]}, "run_times": {"this_property": ["r²SCAN single point with independent-particle optics (14 atoms, 216 k-points, 243 bands, k·p interpolation between the k-points): 3.3 min on 4 vCPUs (AMD EPYC)."]}}